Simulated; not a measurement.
{"formula": "PdSnF6", "space_group": "R-3", "property": "electronic permittivity and Born charges", "method": {"name": "HSE06 perturbation theory, with the ions held, on the structure from r²SCAN, in its magnetic order", "program": "dft", "known_error": "In our tests of HSE06 on 15 magnetic insulators, beside four in which it gave no value or didn't finish, the electronic permittivity was typically 6% from the measured one, and no crystal's mean error was much over 10%, except in two compounds of Eu, whose values were 20 and 51% too high, but no tested crystal had a moment on a 4d or 5d metal."}, "notes": ["The indices and the reflectance, at normal incidence, hold well below the gap and above the vibrations, and the polarisability is by Clausius and Mossotti's relation. A single permittivity is a mean over directions, and the single index and the reflectance follow from the mean electronic permittivity. The principal indices are listed lowest first, and the birefringence is their spread.", "Tensors have x along a and y in the plane of a and b, and a Born tensor is that of the atom at its site's listed position, with a row for each direction of the field.", "The structure's stability wasn't tested in HSE06.", "The values leave out spin–orbit coupling.", "The remaining notes are on the crystal's structure and ground state.", "r²SCAN can choose the wrong magnetic order, or give one to a crystal that really has none."], "caution": "The crystal's structure or ground state is in some doubt; see the notes after the results.", "structure": {"cell": {"a": 5.182, "c": 14.554}, "sites": [["Pd", "3a", 0, 0, 0], ["Sn", "3b", 0, 0, 0.5], ["F", "18f", 0.0182, 0.3605, 0.2454]], "relaxed_in": "r²SCAN", "starting_structure": "a calculated one, made by putting other elements into a structure from the Materials Project or the Crystallography Open Database and relaxing it with the learned potential PET-OMat"}, "values": {"electronic_permittivity": 2.42, "refractive_index": 1.56, "principal_refractive_indices": [1.546, 1.546, 1.579], "birefringence": 0.033, "reflectance_below_the_gap": 0.047, "electronic_polarisability_Å3_per_formula_unit": 8.67, "electronic_permittivity_tensor": [[2.39, 0, 0], [0, 2.39, 0], [0, 0, 2.49]], "born_charges_e": [{"site": "Pd", "mean": 2.45, "tensor": [[2.37, -0.22, 0], [0.22, 2.37, 0], [0, 0, 2.61]]}, {"site": "Sn", "mean": 4.1, "tensor": [[4.01, 0.5, 0], [-0.5, 4.01, 0], [0, 0, 4.27]]}, {"site": "F", "mean": -1.09, "tensor": [[-1.22, -0.35, 0.54], [-0.26, -0.91, 0.32], [0.52, 0.33, -1.15]]}]}, "ground_state": {"method": "r²SCAN", "program": "dft", "energy_above_hull_meV_per_atom": 0, "magnetic_order": "antiferromagnetic"}, "notes_on_the_results": {"notes": ["The remaining notes are on the crystal's structure and ground state.", "Without a U, the gap in r²SCAN of a compound with moments on an open d shell can be several times too narrow."]}, "run_times": {"this_property": ["HSE06 single point (16 atoms, 25 k-points, spin-polarised): 13 s on 16 vCPUs (AMD EPYC).", "HSE06 DFPT permittivity and Born charges with their ground state (16 atoms, 25 k-points, further k-points of its own for the field's response, spin-polarised): 75 s on 32 vCPUs (AMD EPYC).", "Together these used 43 vCPU-minutes."]}}